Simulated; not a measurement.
{"formula": "VRh8", "space_group": "I4/mmm", "property": "electric field gradients and quadrupole couplings", "method": {"name": "r²SCAN", "program": "dft", "known_error": "In our tests on 74 crystals, 83 quadrupole couplings of various elements lay typically 10% from the measured ones, and within 25% four times in five, though small ones can be far off."}, "notes": ["The gradients are for atoms at rest. Vzz is the tensor's principal value of largest size. A coupling is the size of eQVzz/h, for the isotope's tabulated quadrupole moment Q (Stone, IAEA, INDC(NDS)-0833, 2021). A site's number counts its element's sites in the structure's order."], "caution": "Some of these results are doubtful; see the notes after them.", "structure": {"cell": {"a": 8.051, "c": 3.779}, "sites": [["V", "2a", 0, 0, 0], ["Rh", "8h", 0.3383, 0.3383, 0], ["Rh", "8i", 0.3303, 0, 0]], "relaxed_in": "r²SCAN", "starting_structure": "a calculated one, made by putting other elements into a structure from the Materials Project or the Crystallography Open Database and relaxing it with the learned potential PET-OMat"}, "values": {"sites": {"V": {"Vzz_1e21_V_per_m2": -0.33, "asymmetry": 0.0, "Vzz_axis": "along c", "isotope": "51V", "quadrupole_coupling_size_MHz": 0.417, "highest_NQR_line_MHz": 0.089}, "Rh1": {"Vzz_1e21_V_per_m2": -1.46, "asymmetry": 0.45}, "Rh2": {"Vzz_1e21_V_per_m2": -0.82, "asymmetry": 0.79}}}, "ground_state": {"method": "r²SCAN", "program": "dft", "energy_above_hull_meV_per_atom": 3, "magnetic_order": "none"}, "notes_on_the_results": {"notes": ["By Löwdin's projections, V's d orbitals hold 3.76 electrons, and dxy + dx²−y² − (dxz + dyz)/2 − dz² is +0.01, with z along the axis of Vzz. These counts move charge from anions to cations, so they compare only between sites with like neighbours, and to about 0.03 electron. A positive imbalance makes Vzz more positive, but uneven p orbitals, which aren't counted, often outweigh it.", "At Rh1 and Rh2, a coarser mesh of k-points may change the gradient by up to a quarter, or by 0.04 × 10²¹ V/m² where it is small."]}, "run_times": {"this_property": ["r²SCAN single point with electric field gradients (9 atoms, 3,000 k-points): 19 s on 16 vCPUs (AMD EPYC).", "r²SCAN single point with electric field gradients (9 atoms, 1,536 k-points): 24 s on 4 vCPUs (AMD EPYC).", "r²SCAN single point (9 atoms, 648 k-points): 15 s on 4 vCPUs (AMD EPYC).", "Together these used 7.7 vCPU-minutes."]}}